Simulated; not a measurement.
{"formula": "Y2Au3Al", "space_group": "Fmmm", "property": "electric field gradients and quadrupole couplings", "method": {"name": "r²SCAN", "program": "dft", "known_error": "These runs use's own PAW data, which differ from the ground state's."}, "notes": ["The gradients are for atoms at rest. Vzz is the tensor's principal value of largest size. A coupling is the size of eQVzz/h, for the isotope's tabulated quadrupole moment Q (Stone, IAEA, INDC(NDS)-0833, 2021). A site's number counts its element's sites in the structure's order.", "Spin–orbit coupling is left out, which can move the gradients at and beside Au. In our tests it moved some heavy elements' by next to nothing, and Bi's in Bi₂Se₃ by over half."], "caution": "Some of these results are doubtful; see the notes after them.", "values": {"sites": {"Y1": {"Vzz_1e21_V_per_m2": -1.26, "asymmetry": 0.5}, "Y2": {"Vzz_1e21_V_per_m2": -0.42, "asymmetry": 0.27}, "Au1": {"Vzz_1e21_V_per_m2": 34.7, "asymmetry": 0.03, "Vzz_axis": "along a", "isotope": "197Au", "quadrupole_coupling_size_MHz": 459, "highest_NQR_line_MHz": 229}, "Au2": {"Vzz_1e21_V_per_m2": 44.5, "asymmetry": 0.06, "Vzz_axis": "along a", "isotope": "197Au", "quadrupole_coupling_size_MHz": 588, "highest_NQR_line_MHz": 294}, "Al": {"Vzz_1e21_V_per_m2": 5.14, "asymmetry": 0.07, "isotope": "27Al", "quadrupole_coupling_size_MHz": 18.2, "highest_NQR_line_MHz": 5.46}}}, "structure": {"cell": {"a": 6.947, "b": 9.212, "c": 15.919}, "sites": [["Y", "8f", 0.25, 0.25, 0.25], ["Y", "8g", 0.2431, 0, 0], ["Au", "8i", 0, 0, 0.1732], ["Au", "16m", 0, 0.2365, 0.413], ["Al", "8i", 0, 0, 0.333]], "relaxed_in": "r²SCAN", "starting_structure": "a calculated one from the Alexandria database"}, "ground_state": {"method": "r²SCAN", "program": "dft", "energy_above_hull_meV_per_atom": 56, "magnetic_order": "none"}, "notes_on_the_results": {"notes": ["By Löwdin's projections in the DFT code, Au1's d orbitals hold 9.59 electrons, and dxy + dx²−y² − (dxz + dyz)/2 − dz² is −0.03, with z along the axis of Vzz; Au2's d orbitals hold 9.61 electrons, and dxy + dx²−y² − (dxz + dyz)/2 − dz² is −0.05, with z along the axis of Vzz. These counts move charge from anions to cations, so they compare only between sites with like neighbours, and to about 0.03 electron. A positive imbalance makes Vzz more positive, but uneven p orbitals, which aren't counted, often outweigh it.", "The gradient at Au1 and Au2 is less sure than the known error says. Those of linear gold(I) were 11 to 38% too small, and those of square-planar gold(III) up to 1.9 mm/s off, most of all where the measured one is near zero.", "At Y1, Y2 and Al, a coarser mesh of k-points may change the gradient by up to a quarter, or by 0.04 × 10²¹ V/m² where it is small."]}, "run_times": {"this_property": ["r²SCAN single point with electric field gradients (12 atoms, 720 k-points): 2.7 min on 4 vCPUs (Intel Xeon).", "r²SCAN single point with electric field gradients on a coarser k-mesh as a check (12 atoms, 384 k-points): 69 s on 4 vCPUs (Intel Xeon).", "r²SCAN single point (12 atoms, 384 k-points): 18 s on 16 vCPUs (Intel Xeon).", "Together these used 20 vCPU-minutes."]}}